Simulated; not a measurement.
{"formula": "RbH3", "space_group": "R3m", "property": "effective masses", "method": {"name": "r²SCAN without spin–orbit coupling or phonons, as the bare bands' conductivity masses, averaged over each edge's carriers at 300 K", "program": "The DFT code and BoltzTraP2 26.3.1", "known_error": "We have no test on bands as narrow as its holes', whose masses depend strongly on the functional, and whose real carriers often hop as small polarons, while in our tests the electrons' masses of 12 semiconductors were 8% off HSE06's."}, "notes": ["A carrier's mass is the harmonic mean over directions.", "The distance to the next band is the least at one k-point, among the states within 0.1 eV of the edge.", "Coordinates of k are in the reciprocal axes of the conventional cell.", "The remaining notes are on the crystal's structure and ground state.", "The gap in r²SCAN is typically 20 to 30% too narrow, by our tests."], "values": {"electron_mass_mₑ": 1.1, "electron_masses_by_direction_mₑ": {"in the ab plane": 1.9, "along c": 0.61}, "electron_density_of_states_mass_mₑ": 4.8, "effective_density_of_conduction_states_at_300_K_per_cm3": 2.7e+20, "conduction_bottom_at": "near k = (0.04, 0.43, 0.06)", "distance_to_the_next_conduction_band_eV": 1.63, "hole_mass_mₑ": 3.7, "hole_masses_by_direction_mₑ": {"in the ab plane": 13, "along c": 1.5}, "hole_density_of_states_mass_mₑ": 5.9, "effective_density_of_valence_states_at_300_K_per_cm3": 3.6e+20, "valence_top_at": "Γ", "distance_to_the_next_valence_band_eV": "over 3"}, "structure": {"cell": {"a": 4.733, "c": 11.521}, "sites": [["Rb", "3a", 0, 0, 0], ["H", "3a", 0, 0, 0.2501], ["H", "3a", 0, 0, 0.4266], ["H", "3a", 0, 0, 0.4925]], "relaxed_in": "r²SCAN", "starting_structure": "a calculated one from the Alexandria database"}, "ground_state": {"method": "r²SCAN", "program": "dft", "energy_above_hull_meV_per_atom": 53, "magnetic_order": "none"}, "notes_on_the_results": {"notes": ["Holes, whose edge lies at Γ: 13.2 mₑ in the ab plane and 1.50 along c, with a harmonic mean of 3.66. Their density-of-states mass, with all bands and valleys, is 5.90 mₑ. At the edge's own wavevector, the next band lies 6.84 eV lower. Among the states within 0.1 eV of the edge, that vertical distance falls to about 6.42 eV.", "The remaining notes are on the crystal's structure and ground state.", "The crystal's relaxation began in space group Cm with 4 atoms in the primitive cell, and ended within 0.03 Å of the higher symmetry of space group R3m."]}, "run_times": {"this_property": ["r²SCAN single point with band energies, 6 runs (4 atoms, 5×5×5 k-mesh): from 4 s (bands at 1 k-point) to 10 s (bands at 320 k-points) on 4 vCPUs, summing to 49 s.", "BoltzTraP2, band interpolation and Boltzmann transport (4 atoms, 2 bands, 730 irreducible k-points): 13 s on 4 vCPUs (Intel Xeon).", "Together these used 4.1 vCPU-minutes."]}}